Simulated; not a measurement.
{"material": "amorphous SiO₂/largely crystalline HfO₂ with an oxide layer of 75% Dy and 25% Ti", "family": "dipole layers between amorphous silica and largely crystalline hafnia", "design": {"dopant": "Dy", "codopant": "Ti", "share": 25}, "added_cations_1e14_per_cm2": {"Dy": 5.44, "Ti": 1.81}, "method": "Learned potentials made this structure. NEP89 quenched the two films, and PET-MAD relaxed them, and then, with every mass set to 25 u, melted the middle of the stack at 5000 K, held it at 3200 K for 4.5 ps, cooled it to 1400 K in 9 ps and then to 100 K, and relaxed it. r²SCAN in our DFT code at 500 eV (PAW, Γ point, dipole correction) then relaxed it for up to 12 steps, towards 0.12 eV/Å. Atoms tagged 0 stayed where the potentials put them, and those tagged 2 moved as one body. The undoped stacks' and crystalline oxides' values were calculated beforehand in our DFT code, with the same PAW files. A threshold shift is the vacuum step of a blank, which is the same stack with a layer of HfO₂, less this stack's. The learned potential is poor for open 4f shells, so it melted Y in place of Dy, and only the DFT relaxation tells the two apart. There Dy is trivalent, with its 4f electrons held in the core, so their levels are left out of the gap.", "check_against_measurements": "This method missed its check: for six elements, differences between mean shifts were 0.32 V off, where 0.25 was allowed and predicting no change gives 0.44. That supports a large change's direction, and not its size. The other quantities are unchecked. Measured with Dy alone, in other stacks: about −0.25 V from a 1 nm cap, of which an unknown share reached the interface (Van Elshocht et al., Journal of Vacuum Science and Technology B 27, 209, 2009). Measured with Ti alone, in other stacks: about +0.25 V for 1 nm of its oxide (Maeng et al., Applied Physics Letters 96, 082905, 2010).", "limits": "There is no silicon channel, gate metal or fixed charge, and the layer was put at the interface by hand. The potentials have no explicit long-range electrostatics. PET-MAD's energies favour large dipoles more than r²SCAN's do, so it probably exaggerates differences between layers. The slab's free faces can set its gap. The melt's height is fixed by an assumed volume for each oxide, which the added thickness mostly repeats.", "note": "This is one small glass. Its step scatters from glass to glass by 0.6 to 1.2 V, depending on the layer, so only the mean of many is a prediction. A state's shares are as our DFT code divides it among the atoms, and another division would give other shares.", "caution": "Some of these results are doubtful; see the notes after them.", "zero_of_the_shifts": "The blank only adds HfO₂ to HfO₂, which should shift nothing, yet its vacuum step lies 0.26 ± 0.05 V from that of the stack with no layer, for an unknown cause. So the zero of these shifts is unsure by about that much, and those from the blank were mostly more negative than the measured ones. This layer's mean shift is negative from the blank and positive from the stack with no layer, so the calculation doesn't show which way it moves a threshold.", "threshold_shift_of_all_cells_V": {"mean": -0.188, "standard_error": 0.069, "cells": 127, "mean_from_the_stack_with_no_layer": 0.077}, "r2SCAN": {"vacuum_step_hafnia_less_silica_eV": -2.047, "slab_gap_eV": 3.351, "highest_filled_state_shares": {"O": 0.95, "Si": 0.03, "Hf": 0.0, "Dy": 0.01, "Ti": 0.01}, "lowest_empty_state_shares": {"O": 0.22, "Si": 0.02, "Hf": 0.0, "Dy": 0.02, "Ti": 0.74}, "threshold_shift_V": 0.402, "largest_force_left_eV_per_angstrom": 0.142, "dopants": {"Dy": {"effective_coordination_number": 5.22, "oxygen_bond_angstrom": 2.253, "share_of_its_oxygens_on_Si": 0.42, "share_of_its_oxygens_on_Hf": 0.42}, "Ti": {"effective_coordination_number": 4.15, "oxygen_bond_angstrom": 1.861, "share_of_its_oxygens_on_Si": 0.56, "share_of_its_oxygens_on_Hf": 0.22}}, "Si_O_Si_bridges": 43, "oxygens_on_one_Si": 10, "O_O_bonds": 0}, "structure_from_the_learned_potentials": {"cell_angstrom": [10.5, 10.5, 29.0], "elements": "O Si Si O O Si Si O O Si O O Si O O O O O Si O O O O O O O O O Si O O Si O O O Si Si O O O Si O O O Si O O Si O O Si Si Si O Si O O O O Si O O Si Si Si O Si Si O O O O O O Hf O Hf Hf O O O O Hf Hf O Hf O O O O O O Hf Hf O O Hf Hf O O Hf O O Hf Hf O O O O Hf Hf O O Hf O O Hf O O O O O Hf O O Hf O Hf O Hf O O O O Hf O O O Hf O O O O Hf Dy O O O O O O Ti Dy Dy O O Dy Dy O O O Dy Ti O O", "tags": "011101000001011010001111010101010000000011110111101000111001010111011001112211222121221112221211221122122221111211211122121212111222221211221121111111111111111111111", "positions_angstrom": [[0.079, 10.281, 7.679], [8.496, 3.719, 11.632], [6.505, 5.806, 10.729], [1.398, 3.648, 9.821], [1.404, 2.57, 7.475], [6.826, 3.184, 9.178], [5.028, 10.358, 7.043], [2.867, 2.865, 5.365], [10.083, 4.404, 7.699], [9.795, 4.608, 6.087], [2.537, 8.238, 8.447], [6.011, 1.872, 9.688], [1.362, 2.436, 5.854], [8.684, 8.216, 11.726], [4.446, 0.398, 11.107], [9.0, 10.304, 5.52], [7.085, 7.163, 10.01], [5.268, 10.115, 8.622], [1.043, 3.939, 8.275], [8.203, 4.44, 5.736], [8.684, 9.156, 9.219], [5.246, 6.34, 11.592], [2.238, 5.034, 11.917], [8.748, 9.62, 14.08], [4.459, 1.349, 6.74], [0.746, 9.244, 10.101], [0.972, 0.906, 5.463], [5.115, 8.041, 13.758], [0.024, 10.211, 6.042], [4.214, 5.532, 13.916], [4.045, 9.175, 6.51], [3.317, 1.34, 11.8], [6.815, 3.069, 7.519], [0.403, 8.743, 5.52], [2.076, 5.134, 7.88], [9.358, 0.05, 8.731], [3.682, 5.298, 8.102], [0.218, 3.483, 5.327], [10.279, 6.094, 5.637], [7.656, 1.917, 5.4], [4.483, 6.776, 12.959], [10.239, 0.132, 12.262], [8.158, 3.089, 10.152], [3.518, 2.884, 11.301], [0.621, 7.326, 6.26], [3.683, 5.083, 9.727], [3.34, 1.115, 13.4], [5.644, 0.325, 10.038], [6.739, 9.826, 10.73], [2.228, 7.192, 6.05], [10.172, 10.439, 13.878], [4.264, 2.882, 6.211], [7.805, 0.562, 6.265], [8.265, 0.832, 7.81], [0.527, 0.174, 10.869], [8.282, 2.92, 13.105], [6.243, 4.682, 9.544], [6.435, 10.212, 6.261], [4.238, 3.925, 7.468], [1.708, 6.556, 11.873], [4.31, 6.599, 7.348], [1.261, 6.838, 10.331], [3.308, 7.849, 7.059], [2.717, 4.136, 10.665], [1.108, 7.956, 9.153], [9.985, 0.958, 9.893], [7.058, 3.302, 5.948], [7.769, 8.58, 10.442], [2.961, 7.445, 12.507], [5.545, 3.432, 5.332], [0.199, 7.421, 7.845], [1.926, 0.879, 11.106], [9.668, 7.286, 20.014], [7.455, 2.418, 18.64], [4.174, 3.812, 22.147], [0.293, 3.815, 23.622], [5.575, 9.026, 19.566], [3.011, 7.378, 18.047], [5.59, 5.567, 21.665], [3.06, 5.562, 21.86], [2.734, 0.311, 23.67], [4.311, 9.06, 18.035], [6.838, 2.061, 23.248], [0.618, 5.576, 19.495], [8.312, 5.562, 21.86], [6.839, 9.061, 23.248], [1.823, 3.884, 19.83], [1.667, 0.296, 19.738], [8.776, 3.611, 15.912], [7.984, 7.31, 23.672], [5.543, 3.815, 23.62], [5.587, 2.065, 21.662], [3.252, 3.837, 18.27], [1.589, 9.06, 23.249], [9.392, 9.11, 18.135], [9.713, 3.818, 19.871], [1.589, 5.561, 23.25], [4.176, 7.312, 22.149], [6.889, 7.473, 19.616], [9.771, 5.678, 17.902], [1.589, 2.061, 23.248], [0.293, 0.315, 23.621], [4.548, 1.872, 17.91], [9.426, 3.812, 22.148], [9.425, 7.314, 22.148], [0.292, 7.316, 23.624], [0.338, 2.066, 21.664], [2.921, 7.494, 16.033], [9.652, 0.442, 19.975], [8.376, 7.22, 18.246], [5.682, 5.723, 19.527], [3.061, 9.061, 21.86], [1.748, 9.079, 17.933], [8.709, 3.876, 17.964], [7.984, 0.311, 23.67], [4.424, 5.648, 18.001], [8.515, 0.503, 18.079], [4.767, 3.773, 19.862], [2.734, 7.309, 23.672], [3.06, 2.064, 21.859], [6.842, 0.029, 19.13], [8.311, 9.063, 21.86], [2.98, 0.231, 18.125], [2.735, 3.811, 23.673], [6.368, 2.576, 14.978], [9.425, 0.313, 22.147], [4.414, 0.291, 20.028], [5.732, 1.853, 19.484], [7.244, 7.94, 16.86], [4.174, 0.313, 22.147], [5.542, 0.316, 23.621], [0.34, 5.566, 21.665], [8.311, 2.063, 21.858], [5.542, 7.315, 23.623], [0.447, 9.065, 19.514], [0.339, 9.065, 21.664], [2.0, 2.149, 18.094], [1.663, 7.302, 19.643], [6.84, 5.561, 23.249], [5.59, 9.065, 21.665], [4.36, 7.305, 20.003], [9.97, 2.059, 17.829], [7.985, 3.811, 23.672], [0.62, 2.088, 19.601], [4.453, 1.734, 15.335], [0.486, 6.698, 12.942], [7.932, 0.706, 16.2], [0.915, 4.23, 14.959], [0.733, 9.227, 14.142], [5.05, 10.176, 15.336], [9.962, 4.278, 11.864], [8.038, 2.208, 14.925], [6.781, 8.95, 15.056], [1.081, 2.321, 16.015], [7.296, 5.235, 18.448], [10.17, 1.323, 14.675], [2.684, 5.398, 15.343], [3.166, 9.231, 14.628], [3.211, 3.479, 16.24], [1.964, 5.454, 17.814], [7.496, 5.045, 11.767], [9.701, 4.861, 13.911], [9.594, 7.989, 13.297], [8.695, 6.887, 14.276], [2.573, 0.541, 16.129]]}, "structure_after_r2SCAN": {"cell_angstrom": [10.5, 10.5, 29.0], "elements": "O Si Si O O Si Si O O Si O O Si O O O O O Si O O O O O O O O O Si O O Si O O O Si Si O O O Si O O O Si O O Si O O Si Si Si O Si O O O O Si O O Si Si Si O Si Si O O O O O O Hf O Hf Hf O O O O Hf Hf O Hf O O O O O O Hf Hf O O Hf Hf O O Hf O O Hf Hf O O O O Hf Hf O O Hf O O Hf O O O O O Hf O O Hf O Hf O Hf O O O O Hf O O O Hf O O O O Hf Dy O O O O O O Ti Dy Dy O O Dy Dy O O O Dy Ti O O", "tags": "011101000001011010001111010101010000000011110111101000111001010111011001112211222121221112221211221122122221111211211122121212111222221211221121111111111111111111111", "positions_angstrom": [[0.079, 10.281, 7.679], [8.6, 3.877, 11.358], [6.476, 5.837, 10.626], [1.385, 3.683, 9.833], [1.404, 2.57, 7.475], [6.842, 3.208, 9.132], [5.028, 10.358, 7.043], [2.867, 2.865, 5.365], [10.083, 4.404, 7.699], [9.795, 4.608, 6.087], [2.537, 8.238, 8.447], [6.158, 1.853, 9.712], [1.362, 2.436, 5.854], [8.749, 8.113, 11.616], [4.558, 0.447, 11.109], [9.0, 10.304, 5.52], [7.111, 7.146, 9.875], [5.268, 10.115, 8.622], [1.043, 3.939, 8.275], [8.203, 4.44, 5.736], [8.715, 9.136, 9.168], [5.246, 6.46, 11.457], [2.202, 5.071, 11.941], [8.594, 9.806, 13.612], [4.459, 1.349, 6.74], [0.747, 9.257, 10.066], [0.972, 0.906, 5.463], [5.094, 8.206, 13.537], [0.024, 10.211, 6.042], [4.277, 5.647, 13.789], [4.045, 9.175, 6.51], [3.32, 1.391, 11.551], [6.815, 3.069, 7.519], [0.403, 8.743, 5.52], [2.076, 5.134, 7.88], [9.358, 0.05, 8.731], [3.682, 5.298, 8.102], [0.218, 3.483, 5.327], [10.279, 6.094, 5.637], [7.656, 1.917, 5.4], [4.49, 6.887, 12.825], [10.628, 0.375, 12.176], [8.282, 3.25, 9.902], [3.565, 2.963, 11.213], [0.621, 7.326, 6.26], [3.65, 5.166, 9.733], [3.073, 1.161, 13.123], [5.729, 0.315, 10.015], [6.797, 9.783, 10.7], [2.228, 7.192, 6.05], [10.058, 10.552, 13.641], [4.264, 2.882, 6.211], [7.805, 0.562, 6.265], [8.265, 0.832, 7.81], [0.659, 0.259, 10.684], [8.466, 2.933, 12.71], [6.174, 4.667, 9.506], [6.435, 10.212, 6.261], [4.238, 3.925, 7.468], [1.628, 6.591, 11.827], [4.31, 6.599, 7.348], [1.187, 6.84, 10.301], [3.308, 7.849, 7.059], [2.7, 4.204, 10.652], [1.099, 7.964, 9.125], [9.969, 0.993, 9.863], [7.058, 3.302, 5.948], [7.806, 8.531, 10.365], [2.909, 7.491, 12.4], [5.545, 3.432, 5.332], [0.199, 7.421, 7.845], [2.091, 0.932, 10.601], [9.52, 7.47, 19.386], [7.302, 2.64, 18.065], [4.046, 3.991, 21.515], [0.164, 3.994, 22.989], [5.599, 9.137, 18.788], [2.888, 7.543, 17.496], [5.461, 5.746, 21.032], [2.932, 5.74, 21.227], [2.606, 0.489, 23.037], [4.15, 9.223, 17.426], [6.71, 2.24, 22.615], [0.481, 5.742, 18.867], [8.183, 5.741, 21.227], [6.71, 9.239, 22.615], [1.681, 4.081, 19.229], [1.523, 0.473, 19.185], [8.304, 3.766, 15.383], [7.855, 7.489, 23.039], [5.415, 3.994, 22.987], [5.459, 2.244, 21.03], [3.117, 4.036, 17.669], [1.461, 9.238, 22.617], [9.265, 9.29, 17.526], [9.566, 4.01, 19.272], [1.46, 5.74, 22.618], [4.047, 7.491, 21.516], [6.825, 7.535, 19.257], [9.603, 5.873, 17.306], [1.46, 2.24, 22.615], [0.165, 0.493, 22.988], [4.445, 2.093, 17.287], [9.298, 3.991, 21.515], [9.297, 7.492, 21.515], [0.164, 7.495, 22.991], [0.21, 2.244, 21.032], [2.756, 7.628, 15.515], [9.531, 0.624, 19.361], [8.218, 7.414, 17.794], [5.54, 5.884, 18.929], [2.933, 9.24, 21.227], [1.625, 9.261, 17.371], [8.53, 4.078, 17.378], [7.856, 0.489, 23.038], [4.279, 5.81, 17.407], [8.364, 0.682, 17.564], [4.615, 3.955, 19.268], [2.605, 7.487, 23.04], [2.932, 2.242, 21.226], [6.774, 0.291, 18.736], [8.182, 9.241, 21.227], [2.885, 0.385, 17.631], [2.606, 3.99, 23.041], [6.219, 2.422, 14.01], [9.296, 0.491, 21.514], [4.301, 0.444, 19.367], [5.589, 2.033, 18.896], [6.763, 8.572, 16.937], [4.046, 0.491, 21.514], [5.414, 0.495, 22.988], [0.212, 5.745, 21.033], [8.183, 2.242, 21.225], [5.414, 7.494, 22.99], [0.33, 9.255, 18.896], [0.211, 9.244, 21.031], [1.906, 2.313, 17.569], [1.512, 7.468, 19.065], [6.711, 5.74, 22.617], [5.461, 9.244, 21.032], [4.266, 7.494, 19.348], [9.819, 2.257, 17.237], [7.856, 3.99, 23.04], [0.481, 2.28, 18.997], [4.335, 1.95, 14.882], [0.482, 6.769, 12.982], [7.631, 0.787, 15.722], [0.587, 4.33, 14.686], [0.48, 9.274, 14.068], [4.903, 10.397, 14.962], [9.957, 4.628, 11.648], [7.874, 2.239, 14.391], [6.634, 9.267, 14.826], [1.012, 2.414, 15.531], [7.126, 5.488, 17.764], [9.923, 1.389, 14.48], [2.377, 5.596, 14.773], [3.081, 9.411, 14.255], [3.026, 3.672, 15.652], [1.81, 5.63, 17.209], [7.463, 5.074, 11.67], [9.391, 5.025, 13.722], [9.539, 8.085, 13.274], [8.602, 7.107, 14.369], [2.473, 0.679, 15.651]]}, "notes_on_the_results": {"known_limit": "Where our DFT code holds a lanthanide's 4f shell in the core, it uses pslibrary's PAW files with an added f projector. That projector was set by agreement with VASP, so a repeat in VASP isn't wholly independent. "}, "run_times": ["melt and quench of 2 cells with the learned potential PET-MAD, 64 runs (165 atoms): 1,990 to 5,839 s each on 4 vCPUs (AMD EPYC, Intel Xeon).", "r²SCAN relaxation in our DFT code, 128 runs (165 atoms): 114 to 1,464 s each on 16 vCPUs (AMD EPYC, Intel Xeon).", "HSE06 single point in our DFT code, 4 runs (165 atoms): 517 to 882 s each on 16 vCPUs (AMD EPYC)."]}